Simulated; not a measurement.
{"formula": "NaHSO4·H2O", "space_group": "Cc", "property": "surface energy and band edges", "of": {"face": "(1 1 0)", "terminations": ["H (out of HO), with O at 0.15 Å, O at 1.37 Å, HSO at 1.53 Å and H at 2.32 Å beneath it as cut", "O, with H at 1.31 Å, S at 1.43 Å, O (out of HO) at 1.79 Å and HO at 1.89 Å beneath it as cut"]}, "method": {"name": "r²SCAN on a slab", "program": "dft"}, "notes": ["The cut isn't flat, but goes round some atoms.", "The cut breaks 4.8 Na–O (2.36 to 2.43 Å) bonds per nm², besides 12.1 H···O (1.65 to 1.91 Å) hydrogen bonds, for the two new faces together.", "The slab's two sides differ, so its energy and stress are their means, and any pair of numbers is in the order of the terminations.", "The slab is bare and stoichiometric. A learned potential (PET-OMat) chose its cut.", "The remaining notes are on the crystal's structure and ground state.", "The gap in r²SCAN is typically 20 to 30% too narrow, by our tests."], "caution": "Some of these results are doubtful; see the notes after them.", "structure": {"cell": {"a": 7.78, "b": 7.724, "c": 7.972, "beta": 117.27}, "sites": [["Na", "4a", 0, 0.0269, 0], ["H", "4a", 0.0531, 0.2599, 0.2955], ["H", "4a", 0.342, 0.3016, 0.7125], ["H", "4a", 0.3827, 0.0402, 0.4963], ["S", "4a", 0.0174, 0.3818, 0.7487], ["O", "4a", 0.0895, 0.2417, 0.6767], ["O", "4a", 0.1592, 0.4815, 0.3383], ["O", "4a", 0.3399, 0.0321, 0.0749], ["O", "4a", 0.4291, 0.1797, 0.3651], ["O", "4a", 0.4729, 0.3433, 0.7513]], "relaxed_in": "r²SCAN", "starting_structure": "a measured one from the Crystallography Open Database", "slab": {"atoms": 60, "thickness_A": 15.5, "surface_cell": {"a": 5.48, "b": 7.97, "gamma": 71.0}}}, "values": {"mean_surface_energy_J_per_m2": null, "ionisation_energy_eV": null, "electron_affinity_eV": null}, "ground_state": {"method": "r²SCAN", "program": "dft", "energy_above_hull_meV_per_atom": 0, "magnetic_order": "none"}, "notes_on_the_results": {"notes": ["As cut, the slab has an electric field inside, from a polar cut or from charge that passes between its sides, and it wasn't relaxed. Another termination of this face needn't have one. Such a field tilts a slab's levels, and makes its energy depend on its thickness. So its figures are unreliable, and none is given as a value."], "on_the_method": {"known_error": "None applies, since it gives no value."}}, "run_times": {"this_property": ["The learned potential PET-OMat, first guess at the structure, which DFT may not use (20 atoms): 13 s on 4 vCPUs (AMD EPYC).", "The learned potential PET-OMat, screening and relaxations of candidate slabs, 5 runs (at most 128 atoms): from 3.1 min (1 face) to 13 min (12 faces) on 16 vCPUs (AMD EPYC), summing to 37 min.", "r²SCAN relaxation in a fixed cell, 6 runs (cell with vacuum): from 38 s (60 atoms, 9 k-points, 7 steps) to 1.8 min (120 atoms, 6 k-points, 16 steps) on 16 vCPUs (AMD EPYC), summing to 5.8 min.", "r²SCAN single point, 18 runs: from 17 s (60 atoms, 9 k-points, cell with vacuum) to 5.5 min (120 atoms, 49 k-points, cell with vacuum) on 16 vCPUs (AMD EPYC), summing to 17 min.", "r²SCAN single point, 7 runs: from 14 s (20 atoms, 56 k-points) to 43 s (60 atoms, 4 k-points, cell with vacuum) on 4 vCPUs, summing to 2.8 min.", "r²SCAN single point with band energies, 3 runs (9 k-points, bands at 20 k-points, cell with vacuum): from 64 s (100 atoms) to 88 s (120 atoms) on 16 vCPUs (AMD EPYC), summing to 3.6 min.", "r²SCAN single point with band energies, 2 runs (20 atoms, bands at 1 k-point): 12 s (30 k-points) and 12 s (45 k-points) on 4 vCPUs (AMD EPYC).", "HSE06 single point with band energies (20 atoms, 30 k-points, bands at 1 k-point): 15 s on 16 vCPUs (AMD EPYC).", "HSE06 single point, 3 runs (4 k-points, cell with vacuum): from 23 s (60 atoms) to 50 s (80 atoms) on 16 vCPUs (AMD EPYC), summing to 1.9 min.", "Together these used 18 vCPU-hours.", "These runs were for 8 cuts of its faces together."]}}